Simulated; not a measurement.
{"series": "Selective deposition: a molecule's loss from a layer of each inhibitor on bare Ru(0001), by H₂O [water]", "what_changes": "the inhibitor", "about": "These values are gathered from the members' own records, and the series may have further members that aren't given here. A pair of members is compared in the methods that have both. The methods disagree on it if two put it in opposite orders, each by more than any stated margin, and it's otherwise too close to tell if one is within that margin. Signs are counted likewise. A percentage is null where the mean size is within the margin. Agreement between methods doesn't show that they're right.", "quantities": [{"quantity": "the energy of the fastest reaction's top, from the reactants, in eV", "methods_and_checks": ["Each member is the first loss from one small, full layer, of a molecule from its better-held half (or of the nearest pairs, for a disulfide). A molecule's going back as it came is left out of the losses by heat. Which sorts were searched depends on what lies near those molecules, such as a proton of the face's, so a difference between members may be their packings' doing. A lower path, or another reaction altogether, may exist. Plane-wave PAW DFT on slabs in the DFT code. Learned potentials proposed the structures, r²SCAN+rVV10 converged them, and any other method is a single point on those. Energies have no zero-point terms. The fastest of the searched reactions is taken for each member, by transition-state theory at 250 °C and 10 Pa, so its sort can change along the series. No rate can exceed the gas's collisions with a site. A star marks what is bound to the surface, and an amorphous face is one small patch, whose sites may not be typical. A product can fall back until its by-product leaves, or until a further step uses it up, which is assumed to take a second. An H atom that splits off an arriving molecule on a metal is assumed not to return. This method's transition states missed our check against measurements: r²SCAN+rVV10 put 18 of 19, mostly of small molecules on silicon and metals, lower against the gas than experiments do, and was off by 0.38 eV on average (76% of their mean size, or 3.7 decades in a rate at 250 °C), and rev-vdW-DF2 by 0.30 eV (59%). A second check judged r²SCAN+rVV10's mean errors by pass marks that we fixed beforehand. Its measurements are mostly of small molecules, and its desorptions mostly of weakly bound ones, near 200 K. The 55 free-energy barriers to desorption from metals were 22% off, mostly too high, which passes, but is no better than guessing one value for all (rev-vdW-DF2 was 30% off, mostly too low, and misses). Without Au and Ag r²SCAN+rVV10's error is 32%, which would miss. The 31 on bare oxides and graphite were 18% off, which passes (rev-vdW-DF2 was 29% off, and misses). The 20 prefactors of desorption were 1.5 decades off, mostly too high, which only just passes, but is no better than guessing one value for all. The 16 free-energy barriers to a first reaction on metals were 26% off, mostly too low, which misses (rev-vdW-DF2 was 26% off, mostly too low, and misses). The 14 free-energy barriers to a layer's decomposition on metals were 51% off, mostly too high, which misses, and is no better than guessing one value for all (rev-vdW-DF2 was 50% off, and misses). The worst was four times too high, in a perfect layer that left its fragments no free site, and 3 more layers gave no value. The 10 chances that a precursor reacts at a collision were 4.2 decades off, too high in 8, which misses, and is no better than guessing one value for all (rev-vdW-DF2 was 4.0 decades off, too high in 8, and misses). About half of those references are our estimates from the dose that saturates a face, whereas the calculation is for its best site. The 12 chances that H₂ or CH₄ reacts at a collision with a metal were 1.6 decades off, too high in 12, which passes (rev-vdW-DF2 was 1.0 decades off, too high in 10, and passes). The 43 full layers' densities were 27% off, which misses. On metals the outcome was right for 42 of 43 molecules that react on heating, and 18 of 27 that leave whole, which misses. Another 5 of its slowest cases hadn't ended. No rate was checked for a precursor of Mo, Ru or Hf, on a native oxide, or for any precursor on a layer. These are calculated steps on ideal slabs, and no forecast of whether or where a film grows, even where the methods agree. A rule that we built on such steps called 22 of 50 published cases of selective deposition rightly (44%), where always saying “no selectivity” gets 25."], "members": [{"member": "AcOH [acetic acid]", "note": "C₂H₃O₂* + H₂O → AcOH + OH*. In r²SCAN+rVV10 its products lie 0.95 eV above that top, which can matter more to its rate. Its cell is the wider one. The face has rearranged under the bound molecule, in that 1 of its Ru–O bonds parted. The binding includes that, and no barrier to it was searched for. ", "r²SCAN+rVV10": 0.61, "optB88-vdW": 0.77}, {"member": "BuNH₂ [butylamine]", "note": "C₄H₁₀N* + H₂O → BuNH₂ + OH*. A stretch of its way has no located saddle, and a higher one may lie there. In r²SCAN+rVV10 its products lie 0.20 eV above that top, which can matter more to its rate. Its cell is the wider one. The layer is crowded, in that its weakest molecule gains 0.6 eV less than a lone one in r²SCAN+rVV10. Any one molecule's loss can relieve that, so a fast loss may only thin the layer.", "r²SCAN+rVV10": 0.15, "rev-vdW-DF2": 0.27, "optB88-vdW": 0.28}, {"member": "CF₃COOH [trifluoroacetic acid]", "note": "C₂F₃O₂* + H₂O → CF₃COOH + OH*. Its cell is the wider one. The layer is crowded, in that its weakest molecule gains 0.7 eV less than a lone one in r²SCAN+rVV10. Any one molecule's loss can relieve that, so a fast loss may only thin the layer. ", "r²SCAN+rVV10": -0.1, "rev-vdW-DF2": 0.09, "optB88-vdW": 0.07}, {"member": "EtOH [ethanol]", "note": "C₂H₅O* + H₂O → EtOH + OH*. In r²SCAN+rVV10 its products lie 0.91 eV above that top, which can matter more to its rate. Its cell is the wider one. The face has rearranged under the bound molecule, in that 2 of its Ru–O bonds parted. The binding includes that, and no barrier to it was searched for. The layer is crowded, in that its weakest molecule gains 0.6 eV less than a lone one in r²SCAN+rVV10. Any one molecule's loss can relieve that, so a fast loss may only thin the layer. ", "r²SCAN+rVV10": -0.49, "rev-vdW-DF2": -0.27, "optB88-vdW": -0.29}, {"member": "EtSH [ethanethiol]", "note": "C₂H₅S* + H₂O → EtSH + OH*. The path rises to its products with no saddle. Its cell is the wider one. The layer is crowded, in that its weakest molecule gains 1.5 eV less than a lone one in r²SCAN+rVV10. Any one molecule's loss can relieve that, so a fast loss may only thin the layer."}, {"member": "Et₂S [diethyl sulfide]", "note": "C₂H₅S* + H₂O → C₂H₆S + OH*. In r²SCAN+rVV10 its products lie 1.26 eV above that top, which can matter more to its rate. Its cell is the wider one. The layer is crowded, in that its weakest molecule gains 0.5 eV less than a lone one in r²SCAN+rVV10. Any one molecule's loss can relieve that, so a fast loss may only thin the layer.", "r²SCAN+rVV10": 0.66, "rev-vdW-DF2": 0.7}, {"member": "Hacac [acetylacetone (enol)]", "note": "C₅H₇O₂* + H₂O → Hacac + OH*. A stretch of its way has no located saddle, and a higher one may lie there. In r²SCAN+rVV10 its products lie 1.00 eV above that top, which can matter more to its rate. Its cell is the wider one. The layer is crowded, in that its weakest molecule gains 1.2 eV less than a lone one in r²SCAN+rVV10. Any one molecule's loss can relieve that, so a fast loss may only thin the layer. ", "r²SCAN+rVV10": 0.2, "rev-vdW-DF2": 0.28, "optB88-vdW": 0.21}, {"member": "Hhfac [hexafluoroacetylacetone (enol)]", "note": "C₅HF₆O₂* + H₂O → Hhfac + OH*. In r²SCAN+rVV10 its products lie 1.78 eV above that top, which can matter more to its rate. Its cell is the wider one. The face has rearranged under the bound molecule, in that 1 of its Ru–O and 1 of its Ru–C bonds parted. The binding includes that, and no barrier to it was searched for. The layer is crowded, in that its weakest molecule gains 0.7 eV less than a lone one in r²SCAN+rVV10. Any one molecule's loss can relieve that, so a fast loss may only thin the layer. ", "r²SCAN+rVV10": -0.19, "rev-vdW-DF2": 0.02, "optB88-vdW": -0.02}, {"member": "Hthd [2,2,6,6-tetramethyl-3,5-heptanedione (enol)]", "note": "C₁₁H₁₉O₂* + H₂O → Hthd + OH*. In r²SCAN+rVV10 its products lie 1.59 eV above that top, which can matter more to its rate. Its cell is the wider one. The layer is crowded, in that its weakest molecule gains 1.6 eV less than a lone one in r²SCAN+rVV10. Any one molecule's loss can relieve that, so a fast loss may only thin the layer. ", "r²SCAN+rVV10": -0.84, "rev-vdW-DF2": -0.66, "optB88-vdW": -0.7}, {"member": "MeSO₃H [methanesulfonic acid]", "note": "CH₃O₃S* + H₂O → MeSO₃H + OH*. Its cell is the wider one. The layer is crowded, in that its weakest molecule gains 1.0 eV less than a lone one in r²SCAN+rVV10. Any one molecule's loss can relieve that, so a fast loss may only thin the layer. ", "r²SCAN+rVV10": 1.8, "rev-vdW-DF2": 2.18, "optB88-vdW": 2.0}, {"member": "NMe₃ [trimethylamine]", "note": "C₃H₈N* + H₂O → NMe₃ + OH*. Its cell is the wider one. The face has rearranged under the bound molecule, in that 1 of its Ru–C and 1 of its Ru–H bonds parted. The binding includes that, and no barrier to it was searched for. The layer is crowded, in that its weakest molecule gains 0.8 eV less than a lone one in r²SCAN+rVV10. Any one molecule's loss can relieve that, so a fast loss may only thin the layer.", "r²SCAN+rVV10": 0.41, "rev-vdW-DF2": 0.49, "optB88-vdW": 0.41}, {"member": "PhNMe₂ [N,N-dimethylaniline]", "note": "C₈H₁₀N* + H₂O → PhNMe₂ + OH*. A stretch of its way has no located saddle, and a higher one may lie there. In r²SCAN+rVV10 its products lie 0.98 eV above that top, which can matter more to its rate. Its cell is the wider one. The layer is crowded, in that its weakest molecule gains 1.3 eV less than a lone one in r²SCAN+rVV10. Any one molecule's loss can relieve that, so a fast loss may only thin the layer.", "r²SCAN+rVV10": 0.51, "rev-vdW-DF2": 0.66}, {"member": "Si(nPr)(OMe)₃ [trimethoxy(propyl)silane]", "note": "C₆H₁₅O₃Si* + H₂O → Si(nPr)(OMe)₃ + OH*. Its cell is the wider one. The layer is crowded, in that its weakest molecule gains 0.7 eV less than a lone one in r²SCAN+rVV10. Any one molecule's loss can relieve that, so a fast loss may only thin the layer.", "rev-vdW-DF2": 0.69, "optB88-vdW": 0.68}, {"member": "SiMe₂(NMe₂)₂ [bis(dimethylamino)dimethylsilane]", "note": "C₆H₁₇N₂Si* + H₂O → SiMe₂(NMe₂)₂ + OH*. In r²SCAN+rVV10 its products lie 0.40 eV above that top, which can matter more to its rate. Its cell is the wider one. The layer is crowded, in that its weakest molecule gains 1.4 eV less than a lone one in r²SCAN+rVV10. Any one molecule's loss can relieve that, so a fast loss may only thin the layer.", "r²SCAN+rVV10": 0.38, "rev-vdW-DF2": 0.51, "optB88-vdW": 0.49}, {"member": "SiMe₂(nBu)(NMe₂) [butyl(dimethylamino)dimethylsilane]", "note": "C₈H₂₀NSi* + H₂O → SiMe₂(nBu)(NMe₂) + OH*. In r²SCAN+rVV10 its products lie 0.50 eV above that top, which can matter more to its rate. Its cell is the wider one. The layer is crowded, in that its weakest molecule gains 0.8 eV less than a lone one in r²SCAN+rVV10. Any one molecule's loss can relieve that, so a fast loss may only thin the layer.", "r²SCAN+rVV10": 0.49, "rev-vdW-DF2": 0.63, "optB88-vdW": 0.53}, {"member": "SiMe₃(NEt₂) [(diethylamino)trimethylsilane]", "note": "C₇H₁₈NSi* + H₂O → SiMe₃(NEt₂) + OH*. Its cell is the wider one. The face has rearranged under the bound molecule, in that 2 of its Ru–C and 1 of its Ru–H bonds parted. The binding includes that, and no barrier to it was searched for. The layer is crowded, in that its weakest molecule gains 0.8 eV less than a lone one in r²SCAN+rVV10. Any one molecule's loss can relieve that, so a fast loss may only thin the layer.", "r²SCAN+rVV10": 0.52, "rev-vdW-DF2": 0.69, "optB88-vdW": 0.63}, {"member": "SiMe₃(NHSiMe₃) [hexamethyldisilazane]", "note": "C₆H₁₈NSi₂* + H₂O → SiMe₃(NHSiMe₃) + OH*. In r²SCAN+rVV10 its products lie 0.50 eV above that top, which can matter more to its rate. Its cell is the wider one. The layer is crowded, in that its weakest molecule gains 0.3 eV less than a lone one in r²SCAN+rVV10. Any one molecule's loss can relieve that, so a fast loss may only thin the layer. ", "r²SCAN+rVV10": 0.25, "rev-vdW-DF2": 0.42, "optB88-vdW": 0.36}, {"member": "SiMe₃(NMe₂) [(dimethylamino)trimethylsilane]", "note": "C₅H₁₄NSi* + H₂O → SiMe₃(NMe₂) + OH*. In r²SCAN+rVV10 its products lie 0.43 eV above that top, which can matter more to its rate. Its cell is the wider one. The layer is crowded, in that its weakest molecule gains 0.4 eV less than a lone one in r²SCAN+rVV10. Any one molecule's loss can relieve that, so a fast loss may only thin the layer.", "r²SCAN+rVV10": 0.43, "rev-vdW-DF2": 0.57, "optB88-vdW": 0.48}, {"member": "SiMe₃(OMe) [methoxytrimethylsilane]", "note": "C₄H₁₁OSi* + H₂O → SiMe₃(OMe) + OH*. Its cell is the wider one. The face has rearranged under the bound molecule, in that 1 of its Ru–O, 1 of its Ru–C and 1 of its Ru–H bonds parted. The binding includes that, and no barrier to it was searched for. The layer is crowded, in that its weakest molecule gains 0.4 eV less than a lone one in r²SCAN+rVV10. Any one molecule's loss can relieve that, so a fast loss may only thin the layer. Of the layer's molecules, 2 broke further as it was packed. Only the others were tried, and the best held of those where the better-held half has none. ", "r²SCAN+rVV10": 0.42, "rev-vdW-DF2": 0.48, "optB88-vdW": 0.39}, {"member": "nPrCOOH [butanoic acid]", "note": "C₄H₇O₂* + H₂O → nPrCOOH + OH*. Its saddle is very loose, or another motion's. In r²SCAN+rVV10 its products lie 1.48 eV above that top, which can matter more to its rate. Its cell is the wider one. The face has rearranged under the bound molecule, in that 1 of its Ru–O bonds parted. The binding includes that, and no barrier to it was searched for. ", "r²SCAN+rVV10": 0.18, "rev-vdW-DF2": 0.34}, {"member": "pyridine", "note": "C₅H₄N* + H₂O → pyridine + OH*. A stretch of its way has no located saddle, and a higher one may lie there. Its cell is the wider one. The layer is crowded, in that its weakest molecule gains 1.0 eV less than a lone one in r²SCAN+rVV10. Any one molecule's loss can relieve that, so a fast loss may only thin the layer.", "r²SCAN+rVV10": 1.36, "optB88-vdW": 1.36}]}, {"quantity": "the fastest reaction's barrier from the bound molecule, in eV"}, {"quantity": "the fastest reaction's effective free-energy barrier G at 250 °C and 10 Pa, in eV, such that its rate for a site is (kT/h) exp(−G/kT)"}]}